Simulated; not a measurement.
{"formula": "AgVO3", "space_group": "C2/c", "property": "electronic permittivity and Born charges", "method": {"name": "HSE06 perturbation theory, with the ions held, on the structure from r²SCAN", "program": "dft", "known_error": "In our tests of HSE06 on 19 crystals without moments, the electronic permittivity was typically 2% from the measured one, and at worst 35% too low."}, "notes": ["The indices and the reflectance, at normal incidence, hold well below the gap and above the vibrations, and the polarisability is by Clausius and Mossotti's relation. A single permittivity is a mean over directions, and the single index and the reflectance follow from the mean electronic permittivity. The principal indices are listed lowest first, and the birefringence is their spread.", "Tensors have x along a and y in the plane of a and b, and a Born tensor is that of the atom at its site's listed position, with a row for each direction of the field. An element's sites are numbered in the structure's order.", "The structure's stability wasn't tested in HSE06.", "The remaining notes are on the crystal's structure and ground state.", "r²SCAN puts Cu's and Ag's filled d levels too high, so such a compound's gap is typically 0.8 to 1.5 eV too narrow, and can close."], "caution": "The crystal's structure or ground state is in some doubt; see the notes after the results.", "values": {"electronic_permittivity": 4.32, "refractive_index": 2.08, "principal_refractive_indices": [2.013, 2.027, 2.189], "birefringence": 0.176, "reflectance_below_the_gap": 0.123, "electronic_polarisability_Å3_per_formula_unit": 9.05, "electronic_permittivity_tensor": [[4.35, 0, 0.36], [0, 4.11, 0], [0.36, 0, 4.49]], "born_charges_e": [{"site": "Ag1", "mean": 1.42, "tensor": [[1.53, 0, 0.06], [0, 1.46, 0], [0.18, 0, 1.26]]}, {"site": "Ag2", "mean": 1.28, "tensor": [[1.33, 0, 0.08], [0, 1.24, 0], [0.12, 0, 1.27]]}, {"site": "V", "mean": 4.27, "tensor": [[3.97, 0.97, -0.21], [-0.51, 3.81, 0.35], [-0.24, 0.02, 5.04]]}, {"site": "O1", "mean": -1.6, "tensor": [[-1.02, -1.28, -0.42], [-0.61, -2.53, -0.7], [-0.24, -0.86, -1.24]]}, {"site": "O2", "mean": -1.69, "tensor": [[-2.92, 0.03, -0.69], [0.27, -0.89, 0.08], [-0.89, 0.05, -1.26]]}, {"site": "O3", "mean": -2.34, "tensor": [[-1.47, 0.64, 1.25], [0.72, -1.74, -1.89], [1.23, -1.91, -3.8]]}]}, "structure": {"cell": {"a": 10.722, "b": 9.977, "c": 5.771, "beta": 110.77}, "sites": [["Ag", "4e", 0, 0.0881, 0.25], ["Ag", "4e", 0, 0.759, 0.25], ["V", "8f", 0.1849, 0.4167, 0.2339], ["O", "8f", 0.1305, 0.2628, 0.1414], ["O", "8f", 0.1492, 0.0815, 0.6573], ["O", "8f", 0.1313, 0.4674, 0.48]], "relaxed_in": "r²SCAN", "starting_structure": "a measured one from the Crystallography Open Database"}, "ground_state": {"method": "r²SCAN", "program": "dft", "energy_above_hull_meV_per_atom": 5, "magnetic_order": "none"}, "notes_on_the_results": {"notes": ["The remaining notes are on the crystal's structure and ground state.", "The crystal's relaxation moved far from the starting structure.", "The crystal lies 5 meV per atom above another structure of this formula, one from the Materials Project in space group Cm."]}, "run_times": {"this_property": ["HSE06 single point (20 atoms, 18 k-points): 24 s on 16 vCPUs (AMD EPYC).", "HSE06 DFPT permittivity and Born charges with their ground state (20 atoms, 18 k-points): 11 min on 16 vCPUs (AMD EPYC).", "Together these used 3.1 vCPU-hours."]}}